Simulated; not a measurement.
{"formula": "VRu3Ga2", "space_group": "P4/mmm", "property": "Mössbauer parameters", "of": {"nucleus": "99Ru"}, "method": {"name": "r²SCAN", "program": "dft", "known_error": "In our tests its isomer shifts missed 11 measured ones by 0.06 mm/s on average, of a range of 1.9."}, "notes": ["The parameters are for atoms at rest. Velocities are for the γ ray of 89.4 keV. The coupling is eQVzz, for the excited level's tabulated quadrupole moment Q of +231 mb (Stone, IAEA, INDC(NDS)-0833, 2021). A site's number counts its element's sites in the structure's order.", "The isomer shift is against Ru metal, from the density at the nucleus by a straight line that is fitted to the measured shifts of 11 sites. Four of those are complex ions, which we calculated in salts of our own choice. We haven't compared this nucleus's calculated couplings with measured ones."], "values": {"sites": {"Ru1": {"isomer_shift_mm_per_s": -0.6, "quadrupole_coupling_mm_per_s": -0.04, "Vzz_1e21_V_per_m2": -0.47, "asymmetry": 0, "Vzz_axis": "along c"}, "Ru2": {"isomer_shift_mm_per_s": -0.24, "quadrupole_coupling_mm_per_s": -0.44, "Vzz_1e21_V_per_m2": -5.74, "asymmetry": 0, "Vzz_axis": "along c"}}, "mean_isomer_shift_mm_per_s": -0.36}, "structure": {"cell": {"a": 3.005, "c": 8.922}, "sites": [["V", "1a", 0, 0, 0], ["Ru", "1d", 0.5, 0.5, 0.5], ["Ru", "2h", 0.5, 0.5, 0.1613], ["Ga", "2g", 0, 0, 0.336]], "relaxed_in": "r²SCAN", "starting_structure": "a calculated one from the Alexandria database"}, "ground_state": {"method": "r²SCAN", "program": "dft", "energy_above_hull_meV_per_atom": 46, "magnetic_order": "none"}, "notes_on_the_results": {"notes": ["By Löwdin's projections, Ru1's d orbitals hold 7.56 electrons, and dxy + dx²−y² − (dxz + dyz)/2 − dz² is +0.01, with z along the axis of Vzz; Ru2's d orbitals hold 7.41 electrons, and dxy + dx²−y² − (dxz + dyz)/2 − dz² is −0.08, with z along the axis of Vzz. These counts move charge from anions to cations, so they compare only between sites with like neighbours, and to about 0.03 electron. A positive imbalance makes Vzz more positive, but uneven p orbitals, which aren't counted, often outweigh it."]}, "run_times": {"this_property": ["r²SCAN single point with electric field gradients (6 atoms, 4,704 k-points): 10 s on 16 vCPUs (AMD EPYC).", "r²SCAN single point with electric field gradients (6 atoms, 2,250 k-points): 22 s on 4 vCPUs (AMD EPYC).", "r²SCAN single point (6 atoms, 1,024 k-points): 15 s on 4 vCPUs (AMD EPYC).", "Together these used 5.1 vCPU-minutes."]}}